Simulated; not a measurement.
{"formula": "Cs2CoFeSe4", "space_group": "Fddd", "property": "relaxed structure and formation energy", "method": {"name": "r²SCAN+rVV10", "program": "dft"}, "notes": ["A learned potential took the relaxation's first steps, and DFT finished it. No distortion of lower symmetry was looked for, except any that an order of spins or orbitals brings, so the crystal may be unstable against one.", "The hull is built from a list of measured and predicted phases of these elements, in the same method. Most of those were relaxed by a learned potential and then loosely by DFT, which in a few left the potential's cell as it was.", "In our tests the cohesive energies of 22 transition metals missed by 0.4 eV per atom on average, and a compound carries its elements' errors in proportion.", "Our list of phases has no other structure of this formula, so none was compared.", "r²SCAN's large moments can open a gap in a chalcogenide or pnictide of Fe, Co or Ni that is really a metal, as FeSe is, though a real gap may also be over twice as wide.", "r²SCAN+rVV10 can choose the wrong magnetic order, or give one to a crystal that really has none."], "values": {"formation_energy_eV_per_atom": -0.864, "energy_above_hull_meV_per_atom": 15, "cohesive_energy_eV_per_atom": 3.65, "band_gap_eV": 0.17, "gap_is_direct": false, "least_direct_gap_eV": 0.41, "density_g_per_cm3": 4.6, "volume_Å3_per_atom": 31.4, "magnetic_order": "antiferromagnetic", "kind_of_order_is_decided_in_this_method": true, "net_moment_μB_per_formula_unit": 0.0, "dimensions_of_bonding": 3, "is_polar": false, "nearest_neighbours_Å": {"Co–Se": 2.33, "Fe–Se": 2.35, "Cs–Se": 3.64}, "neighbours": {"Cs": "8 Se at 3.64 to 3.81 Å", "Co": "4 Se at 2.33 Å [CoSe₄ tetrahedron, angles 105 to 113°]", "Fe": "4 Se at 2.35 Å [FeSe₄ tetrahedron, angles 103 to 114°]", "Se": "1 Co at 2.33 Å, 1 Fe at 2.35 Å (Co–Se–Fe 76°) and 4 Cs at 3.64 to 3.81 Å"}, "shortest_distances_of_other_pairs_Å": {"Co–Fe": 2.89}, "lowest_mixture_of_other_formulas": [{"formula": "CsFeSe2", "space_group": "Immm", "share_of_atoms": 0.5, "formation_energy_eV_per_atom": -0.975, "structure_is_by_analogy": true}, {"formula": "Cs2Co3Se4", "space_group": "Ibam", "share_of_atoms": 0.338, "formation_energy_eV_per_atom": -0.745, "structure_is_by_analogy": true}, {"formula": "Cs2Se3", "space_group": "Cmc2_1", "share_of_atoms": 0.125, "formation_energy_eV_per_atom": -1.013, "structure_is_from": "the Materials Project"}, {"formula": "CoSe2", "space_group": "Pnnm", "share_of_atoms": 0.037, "formation_energy_eV_per_atom": -0.363, "structure_is_from": "the Materials Project"}], "energy_above_that_mixture_meV_per_atom": 15}, "structure": {"origin_choice": 2, "cell": {"a": 5.777, "b": 13.9, "c": 25.027}, "sites": [["Cs", "16g", 0.125, 0.125, 0.4469], ["Co", "8a", 0.125, 0.125, 0.125], ["Fe", "8b", 0.125, 0.125, 0.625], ["Se", "32h", 0.1222, 0.2822, 0.3223]], "relaxed_in": "r²SCAN+rVV10", "before_relaxation": {"source": "a calculated one from the Alexandria database", "space_group": "Fddd", "origin_choice": 2, "cell": {"a": 5.621, "b": 14.723, "c": 25.464}, "sites": [["Cs", "16g", 0.125, 0.125, 0.4464], ["Co", "8a", 0.125, 0.125, 0.125], ["Fe", "8b", 0.125, 0.125, 0.625], ["Se", "32h", 0.124, 0.2853, 0.3233]]}}, "notes_on_the_results": {"notes": ["Through its 4 Se, Co shares edges with 2 Fe. Through its 4 Se, Fe shares edges with 2 Co. That count leaves out Cs.", "The formation energy is relative to bcc Cs, ferromagnetic fcc Co (lower in r²SCAN+rVV10 than its usual form), ferromagnetic bcc Fe and trigonal Se.", "The band gap is indirect, from the zone-boundary point k = (0.5, 0.5, 0.5) to the zone-boundary point k = (0, 0, 1). The least direct gap lies at a point near k = (0.47, 0.33, 0.83). Here k is in the reciprocal axes of the conventional cell."], "on_the_method": {"known_error": "On compounds with a large volume per atom in our tests, it missed measured formation enthalpies by 0.06 eV per atom and volumes by 1.7% on average. Its competing phases and elements may have used any of our builds. Put on one zero, their energies agreed within 0.13 meV per atom in nine of ten, but about one magnetic run in fifty ended in another state."}}, "run_times": {"relaxation_and_ground_state": ["The learned potential PET-OMat, first guess at the structure, which DFT may not use (16 atoms): 9 s on 4 vCPUs (AMD EPYC).", "r²SCAN+rVV10 single point (16 atoms, 20 k-points, spin-polarised): 42 s on 4 vCPUs (Intel Xeon).", "r²SCAN+rVV10 single point, 28 runs: from 13 s (16 atoms, 80 k-points, spin-polarised, light settings) to 92 s (16 atoms, 240 k-points, spin-polarised) on 16 vCPUs, summing to 19 min.", "r²SCAN+rVV10 relaxation, 4 runs (spin-polarised): from 74 s (16 atoms, 80 k-points, 6 steps) to 3.4 min (16 atoms, 40 k-points, 11 steps) on 16 vCPUs (Intel Xeon), summing to 8.7 min.", "r²SCAN+rVV10 single point with band energies, 2 runs (16 atoms, 240 k-points, spin-polarised): 2.6 min (bands at 75 k-points) and 3.4 min (bands at 47 k-points) on 16 vCPUs (Intel Xeon).", "Together these used 9.0 vCPU-hours."]}}